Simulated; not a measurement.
{"material": "amorphous Y₄₀Sc₂₉La₁₇Zr₁₄ oxide", "family": "amorphous high-κ oxides", "design": {"base": "Y", "second": "Zr", "second_percent": 14, "third": "Sc", "third_percent": 29, "fourth": "La", "fourth_percent": 17, "nitrogen": 0}, "nominal_atomic_percent": {"La": 6.61, "O": 61.09, "Sc": 11.28, "Y": 15.56, "Zr": 5.45}, "method": "One cell of this glass, which learned potentials quenched from the melt and DFT then relaxed. One cell's values scatter about the glass's. Springs kept the hot anions from pairing. So fast a quench leaves more disorder than a real glass has, and the composition may really crystallise or unmix. VASP then calculated the cells in r²SCAN+rVV10 at one k-point, without spin. A cell counts as relaxed if no force is over 0.15 eV/Å. A learned potential proposes how the ions follow a strain or a field, and directions in which it slides are pinned. That can leave one cell's modulus a fifth too high. The moduli are Voigt's averages, an upper bound. Neighbours are counted within 1.32 times the cation's usual distance to its three nearest anions, and their means are over the cations. The mean bond length averages each kind of bond's median. The formation energy is from the elements' crystals and molecules, whose runs had their own cutoff and k-meshes, with no correction. The electrons' responses are plain r²SCAN's. The spectrum is of independent electrons on a finer mesh, with the empty bands raised by HSE06's shift. Tauc's line is fitted where α is 30,000 to 200,000 per cm, and no gap is given where it ends well below the cells' lowest transitions. The index is at 633 nm, from ε∞ in a finite field, with that spectrum's dispersion.", "check_against_measurements": {"summary": "Against measurements on dense films and bulk glasses of oxides and oxynitrides, this method's mean error, and its root-mean-square error in a change, were: density 1% low and 5% (45 cases); Young's modulus 18% low and 21% (29 cases); index 1% high and 3% (34 cases); dielectric constant κ 3% low and 37% (76 cases); Tauc gap 13% low and 23% (31 cases, and 1 with no value). Over amorphous materials of all sorts, they were 1% high and 2% for 50 bond lengths, and 1% high and 13% for 53 coordination numbers. No formation energy or thermal conductivity was compared.", "properties": {"density": {"bar": "met", "least_change_taken_as_resolved": "12%"}, "Young's modulus": {"bar": "missed, with an error in a change of 21% (23% among films), against a bar of 11% and 64% for predicting no change", "least_change_taken_as_resolved": "26%"}, "refractive index": {"bar": "missed, with an error in a change of 4.1% among films, against a bar of 3.5% and 19% for predicting no change", "least_change_taken_as_resolved": "7%"}, "dielectric constant κ": {"bar": "missed, with an error in a change of 37% (45% among films), against a bar of 15% and 90% for predicting no change", "least_change_taken_as_resolved": "57%"}, "Tauc gap": {"bar": "missed, with an error in a change of 23%, against a bar of 9% and 39% for predicting no change", "least_change_taken_as_resolved": "26%"}, "mean bond length": {"bar": "missed, with an error in a change of 2.7% among films, against a bar of 2% and 22% for predicting no change", "least_change_taken_as_resolved": "4%"}, "mean coordination number": {"bar": "missed, with an error in a change of 13% (15% among films), against a bar of 10% and 69% for predicting no change", "least_change_taken_as_resolved": "17%"}}}, "atoms_in_the_cell": {"La": 7, "O": 63, "Sc": 11, "Y": 16, "Zr": 6}, "density_g_per_cm3": 5.204, "youngs_modulus_gpa": 119.087, "mean_coordination": 6.175, "mean_bond_length_angstrom": 2.253, "formation_energy_ev_per_atom": -3.808, "static_dielectric_constant": 22.724, "refractive_index": 2.065, "tauc_gap_ev": 5.49, "bulk_modulus_gpa": 112.473, "shear_modulus_gpa": 44.988, "electronic_dielectric_constant": 4.136, "hse06_gap_between_levels_at_gamma_ev": 5.431, "failures": [], "structure_from_the_learned_potential": {"cubic_cell_side_angstrom": 11.237, "positions_angstrom": {"La": [[10.465, 2.092, 1.525], [11.0, 7.793, 5.118], [2.928, 3.938, 2.733], [6.053, 10.251, 2.129], [7.939, 6.632, 7.411], [7.674, 0.801, 10.496], [7.13, 3.099, 2.325]], "O": [[8.966, 0.28, 1.097], [4.224, 3.038, 6.937], [7.141, 0.253, 3.79], [6.905, 5.921, 5.444], [8.124, 3.003, 0.203], [3.508, 0.195, 6.183], [0.308, 5.953, 10.806], [5.977, 7.027, 1.419], [7.576, 6.547, 9.914], [9.579, 3.557, 3.651], [0.586, 11.219, 1.208], [3.886, 7.815, 4.044], [9.295, 0.306, 5.789], [10.187, 3.321, 6.622], [0.25, 2.278, 10.589], [7.87, 9.935, 9.046], [3.047, 3.755, 10.619], [7.332, 5.336, 2.925], [4.347, 10.834, 3.558], [1.666, 3.925, 5.083], [2.838, 1.944, 1.316], [3.831, 0.661, 10.399], [10.695, 8.101, 9.282], [5.887, 1.397, 1.301], [9.096, 1.296, 8.491], [9.495, 5.281, 8.789], [7.076, 4.083, 7.513], [1.005, 6.446, 6.658], [3.397, 9.893, 1.23], [1.294, 6.712, 3.641], [5.197, 5.145, 9.751], [6.224, 8.0, 8.106], [10.016, 9.785, 3.718], [6.6, 2.915, 4.977], [4.458, 5.03, 4.361], [2.334, 9.4, 9.648], [9.662, 6.758, 3.291], [5.814, 2.366, 9.748], [0.377, 1.414, 3.55], [4.841, 7.937, 10.442], [0.247, 11.121, 8.971], [8.636, 8.402, 0.418], [0.745, 1.365, 6.134], [4.725, 10.144, 8.456], [2.982, 6.295, 1.327], [4.233, 5.835, 7.008], [9.275, 5.719, 0.858], [7.323, 8.52, 3.32], [6.42, 0.742, 7.049], [0.617, 8.189, 0.975], [6.172, 10.171, 11.088], [9.684, 6.052, 5.98], [1.815, 9.823, 4.022], [5.737, 9.69, 5.539], [0.156, 9.78, 6.449], [3.489, 2.052, 4.134], [8.343, 9.007, 6.479], [2.648, 6.505, 9.49], [0.78, 4.024, 1.58], [5.046, 4.116, 1.302], [2.908, 8.591, 6.653], [2.33, 1.424, 8.293], [1.075, 4.065, 8.558]], "Sc": [[4.206, 9.899, 10.616], [10.953, 5.125, 7.404], [8.752, 5.292, 4.338], [6.948, 8.443, 10.277], [8.158, 9.965, 4.619], [11.155, 2.948, 4.86], [8.088, 6.98, 1.827], [2.611, 2.156, 5.941], [1.109, 4.092, 10.71], [11.092, 11.125, 4.918], [9.566, 6.605, 10.346]], "Y": [[1.624, 0.529, 10.637], [5.419, 0.979, 4.941], [4.543, 1.165, 8.318], [8.214, 2.123, 6.668], [11.231, 6.027, 1.843], [2.687, 6.16, 5.373], [5.8, 6.78, 3.703], [3.334, 4.502, 8.591], [10.169, 9.763, 1.49], [2.42, 0.378, 2.731], [2.453, 8.207, 2.336], [4.082, 7.715, 8.317], [1.906, 10.46, 7.624], [9.762, 10.271, 7.92], [0.04, 2.055, 8.276], [7.234, 4.271, 9.738]], "Zr": [[6.515, 9.875, 7.41], [4.635, 6.088, 0.213], [4.508, 2.377, 0.182], [1.166, 7.744, 10.207], [3.697, 9.583, 5.08], [5.616, 4.374, 6.017]]}}, "structure_relaxed_by_dft": {"cubic_cell_side_angstrom": 11.235, "positions_angstrom": {"La": [[10.46, 2.085, 1.509], [10.991, 7.797, 5.12], [2.924, 3.936, 2.746], [6.058, 10.252, 2.127], [7.931, 6.618, 7.408], [7.663, 0.802, 10.503], [7.12, 3.078, 2.357]], "O": [[8.946, 0.258, 1.11], [4.217, 3.036, 6.939], [7.141, 0.271, 3.79], [6.903, 5.925, 5.432], [8.15, 2.99, 0.235], [3.506, 0.201, 6.185], [0.309, 5.948, 10.805], [5.974, 7.038, 1.418], [7.567, 6.537, 9.917], [9.577, 3.551, 3.655], [0.577, 11.213, 1.203], [3.891, 7.827, 4.028], [9.303, 0.33, 5.765], [10.19, 3.312, 6.624], [0.25, 2.277, 10.585], [7.864, 9.929, 9.044], [3.051, 3.749, 10.612], [7.336, 5.339, 2.919], [4.337, 10.835, 3.546], [1.664, 3.916, 5.087], [2.842, 1.942, 1.304], [3.849, 0.665, 10.395], [10.7, 8.114, 9.284], [5.883, 1.39, 1.306], [9.081, 1.302, 8.485], [9.493, 5.282, 8.795], [7.076, 4.1, 7.509], [1.008, 6.437, 6.663], [3.361, 9.91, 1.217], [1.296, 6.717, 3.649], [5.206, 5.122, 9.767], [6.225, 8.0, 8.119], [10.02, 9.783, 3.719], [6.596, 2.917, 4.978], [4.446, 5.045, 4.37], [2.339, 9.392, 9.641], [9.654, 6.769, 3.293], [5.837, 2.356, 9.749], [0.392, 1.411, 3.547], [4.838, 7.936, 10.445], [0.243, 11.12, 8.968], [8.642, 8.386, 0.396], [0.746, 1.359, 6.138], [4.719, 10.137, 8.45], [2.971, 6.286, 1.332], [4.247, 5.835, 7.014], [9.28, 5.732, 0.86], [7.339, 8.527, 3.311], [6.423, 0.731, 7.039], [0.613, 8.177, 0.984], [6.166, 10.169, 11.082], [9.687, 6.038, 5.979], [1.812, 9.824, 4.027], [5.736, 9.694, 5.522], [0.146, 9.782, 6.445], [3.482, 2.045, 4.129], [8.334, 9.028, 6.471], [2.664, 6.496, 9.499], [0.782, 4.016, 1.581], [5.05, 4.113, 1.315], [2.906, 8.572, 6.635], [2.326, 1.411, 8.311], [1.081, 4.058, 8.561]], "Sc": [[4.196, 9.896, 10.615], [10.952, 5.114, 7.406], [8.754, 5.288, 4.334], [6.943, 8.446, 10.259], [8.163, 9.979, 4.608], [11.157, 2.932, 4.858], [8.084, 6.988, 1.832], [2.61, 2.159, 5.934], [1.112, 4.089, 10.714], [11.095, 11.118, 4.907], [9.564, 6.628, 10.354]], "Y": [[1.637, 0.527, 10.629], [5.415, 0.972, 4.942], [4.543, 1.158, 8.316], [8.212, 2.135, 6.65], [11.23, 6.023, 1.85], [2.696, 6.195, 5.382], [5.798, 6.78, 3.695], [3.326, 4.504, 8.589], [10.164, 9.752, 1.49], [2.406, 0.381, 2.72], [2.446, 8.208, 2.333], [4.078, 7.722, 8.319], [1.9, 10.45, 7.615], [9.748, 10.291, 7.918], [0.038, 2.052, 8.28], [7.267, 4.263, 9.754]], "Zr": [[6.515, 9.867, 7.395], [4.629, 6.083, 0.212], [4.515, 2.387, 0.178], [1.169, 7.735, 10.213], [3.692, 9.588, 5.07], [5.607, 4.382, 6.025]]}}, "run_times": ["melt and quench on the learned potential PET-MAD-S 1.6 (with VASP's single points, to correct its pressure), 6 runs (98 to 103 atoms): 8,145 to 11,873 s each on 4 vCPUs (AMD EPYC).", "r²SCAN+rVV10 relaxation in VASP, 6 runs (98 to 103 atoms): 359 to 1,329 s each on 16 vCPUs (AMD EPYC, Intel Xeon).", "r²SCAN response to a field in VASP, 4 runs (98 to 103 atoms): 2,494 to 3,996 s each on 16 vCPUs (AMD EPYC, Intel Xeon).", "r²SCAN+rVV10 force constants in VASP, 4 runs (98 to 103 atoms): 681 to 1,129 s each on 16 vCPUs (AMD EPYC).", "r²SCAN+rVV10 elastic constants in VASP, 6 runs (98 to 103 atoms): 1,242 to 2,052 s each on 16 vCPUs (AMD EPYC).", "HSE06 levels in VASP, 4 runs (98 to 103 atoms): 487 to 690 s each on 16 vCPUs (AMD EPYC).", "r²SCAN optical spectrum in VASP, 4 runs (98 to 103 atoms): 943 to 1,563 s each on 16 vCPUs (AMD EPYC, Intel Xeon)."]}